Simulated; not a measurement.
{"formula": "Zr2TeSe", "space_group": "P4mm", "property": "band gap", "method": {"name": "HSE06, without phonons or spin–orbit coupling", "program": "dft", "known_error": "In our tests HSE06 closed several narrow gaps, of up to 0.3 eV, and an optical one of 0.75 eV. A zero can also be false where the real crystal has a lower symmetry."}, "notes": ["The calculation keeps the crystal's symmetry, so it could miss a gap that needs orbitals or charges to order, or atoms to pair."], "values": {"band_gap_eV": 0.0, "band_gap_with_spin_orbit_eV": null}, "structure": {"cell": {"a": 3.716, "c": 6.7}, "sites": [["Zr", "1a", 0, 0, 0], ["Zr", "1b", 0.5, 0.5, 0.2863], ["Te", "1a", 0, 0, 0.4779], ["Se", "1b", 0.5, 0.5, 0.871]], "relaxed_in": "r²SCAN", "starting_structure": "a calculated one from the Alexandria database"}, "ground_state": {"method": "r²SCAN", "program": "dft", "energy_above_hull_meV_per_atom": 105, "band_gap_eV": 0.0, "band_gap_with_spin_orbit_eV": 0.0, "magnetic_order": "none"}, "notes_on_the_results": {"notes": ["HSE06 with spin–orbit coupling wasn't run, since so plain a metal would have no gap with it either."]}, "run_times": {"this_property": ["HSE06 single point with band energies (4 atoms, 144 k-points, bands at 10 k-points): 15 s on 16 vCPUs (AMD EPYC)."]}}